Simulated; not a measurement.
{"formula": "TiCu2Zn3", "space_group": "P6_3/mmc", "property": "Bader charges", "method": {"name": "r²SCAN, with Bader's analysis of the density", "program": "our DFT code", "known_error": "In our tests on over 100 crystals, our DFT code's and VASP's mean charges of an element differed by 0.01 e in the median, and by about 0.3 e at most, in perchlorates, where our DFT code's match a calculation with all the electrons."}, "notes": ["A Bader charge is not an oxidation state: in a salt it's usually smaller, and in an alloy it also counts how the atoms share the space.", "Our own script averages the atoms' charges, and gives any maximum of the density on a bond between two like atoms of a non-metal or metalloid to those atoms.", "Electrons between the atoms, as in an electride, count as an atom's unless the density has a maximum there."], "structure": {"cell": {"a": 4.16, "c": 10.926}, "sites": [["Ti", "2b", 0, 0, 0.25], ["Cu", "4f", "1/3", "2/3", 0.1331], ["Zn", "2a", 0, 0, 0], ["Zn", "4f", "1/3", "2/3", 0.6124]], "relaxed_in": "r²SCAN", "starting_structure": "a calculated one from the Alexandria database"}, "values": {"mean_charges_e": {"Ti": 1.37, "Cu": -0.53, "Zn": -0.1}, "mean_basin_volumes_Å3": {"Ti": 10.7, "Cu": 14.5, "Zn": 14.1}}, "ground_state": {"method": "r²SCAN", "program": "our DFT code", "energy_above_hull_meV_per_atom": 65, "magnetic_order": "none"}, "run_times": {"this_property": ["Our DFT code, r²SCAN single point with Bader charges (12 atoms, 720 k-points): 36 s on 4 vCPUs (Intel Xeon)."]}}